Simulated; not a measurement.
{"formula": "Ba3Ge4", "space_group": "Cmmm", "property": "electric field gradients and quadrupole couplings", "method": {"name": "r²SCAN", "program": "dft", "known_error": "In our tests on 74 crystals, 83 quadrupole couplings of various elements lay typically 10% from the measured ones, and within 25% four times in five, though small ones can be far off."}, "notes": ["The gradients are for atoms at rest. Vzz is the tensor's principal value of largest size. A coupling is the size of eQVzz/h, for the isotope's tabulated quadrupole moment Q (Stone, IAEA, INDC(NDS)-0833, 2021). A site's number counts its element's sites in the structure's order."], "caution": "Some of these results are doubtful; see the notes after them.", "structure": {"cell": {"a": 11.826, "b": 12.288, "c": 12.175}, "sites": [["Ba", "4g", 0.1624, 0, 0], ["Ba", "4j", 0, 0.3419, 0.5], ["Ba", "4k", 0, 0, 0.3248], ["Ba", "4l", 0, 0.5, 0.1604], ["Ba", "8m", 0.25, 0.25, 0.2561], ["Ge", "8n", 0, 0.2071, 0.1385], ["Ge", "8o", 0.3023, 0, 0.3492], ["Ge", "8p", 0.1386, 0.2971, 0], ["Ge", "8q", 0.1952, 0.1036, 0.5]], "relaxed_in": "r²SCAN", "starting_structure": "a measured one from the Crystallography Open Database"}, "values": {"sites": {"Ba1": {"Vzz_1e21_V_per_m2": -8.39, "asymmetry": 0.91, "Vzz_axis": "along b (towards a neighbouring Ge)", "isotope": "137Ba", "quadrupole_coupling_size_MHz": 47.9, "highest_NQR_line_MHz": 27.0}, "Ba2": {"Vzz_1e21_V_per_m2": -7.35, "asymmetry": 0.51, "Vzz_axis": "along a (towards a neighbouring Ge)", "isotope": "137Ba", "quadrupole_coupling_size_MHz": 41.9, "highest_NQR_line_MHz": 21.8}, "Ba3": {"Vzz_1e21_V_per_m2": 8.96, "asymmetry": 0.5, "Vzz_axis": "along b", "isotope": "137Ba", "quadrupole_coupling_size_MHz": 51.1, "highest_NQR_line_MHz": 26.6}, "Ba4": {"Vzz_1e21_V_per_m2": -4.15, "asymmetry": 0.61, "Vzz_axis": "along b (towards a neighbouring Ge)", "isotope": "137Ba", "quadrupole_coupling_size_MHz": 23.7, "highest_NQR_line_MHz": 12.5}, "Ba5": {"Vzz_1e21_V_per_m2": 3.29, "asymmetry": 0.18, "Vzz_axis": "at 26° to its shortest bond (to Ge)", "isotope": "137Ba", "quadrupole_coupling_size_MHz": 18.8, "highest_NQR_line_MHz": 9.44}, "Ge1": {"Vzz_1e21_V_per_m2": -11.0, "asymmetry": 0.22, "isotope": "73Ge", "quadrupole_coupling_size_MHz": 52.3, "highest_NQR_line_MHz": 8.69}, "Ge2": {"Vzz_1e21_V_per_m2": -11.0, "asymmetry": 0.03, "isotope": "73Ge", "quadrupole_coupling_size_MHz": 52.1, "highest_NQR_line_MHz": 8.68}, "Ge3": {"Vzz_1e21_V_per_m2": 7.98, "asymmetry": 0.8, "isotope": "73Ge", "quadrupole_coupling_size_MHz": 37.8, "highest_NQR_line_MHz": 5.96}, "Ge4": {"Vzz_1e21_V_per_m2": -4.06, "asymmetry": 0.2, "isotope": "73Ge", "quadrupole_coupling_size_MHz": 19.2, "highest_NQR_line_MHz": 3.2}}}, "ground_state": {"method": "r²SCAN", "program": "dft", "energy_above_hull_meV_per_atom": 0, "magnetic_order": "none"}, "notes_on_the_results": {"notes": ["Where the asymmetry is near 1, Vzz's sign and axis say little.", "The remaining notes are on the crystal's structure and ground state.", "In r²SCAN, a gap as narrow as this crystal's is often half the real one, or less."]}, "run_times": {"this_property": ["r²SCAN single point with electric field gradients (28 atoms, 63 k-points): 21 s on 16 vCPUs (AMD EPYC)."]}}